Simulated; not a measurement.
{"formula": "MnNi6Al", "space_group": "P4/mmm", "property": "optical response and colour of a metal", "method": {"name": "r²SCAN", "program": "dft", "known_error": "In our tests on 21 metals, its reflectance near 633 nm missed the measured one by 4 percentage points in the median, but by 19 to 28 in copper, TiN and AuAl₂, and in an earlier test by 38 in VN."}, "notes": ["The spectrum is that of independent particles, without local fields or spin–orbit coupling. The free electrons' damping isn't calculated, but taken as 0.1 eV. The transitions between bands are smeared by 0.1 eV, and their lifetimes, which would smooth peaks and dips, are left out.", "A reflectance is a flat surface's at normal incidence, and the colour is that of its mirror reflection in daylight. They and ε are means over polarisations. The film is free-standing and has that mean ε, and the sunlight is AM1.5G. The sphere is far smaller than the wavelength, and a value for a range is a mean over photon energy. The dip is the lowest clear local minimum from 390 to 750 nm, and its place is only rough.", "These are the figures of the magnetic order that is given, and can change much with that order. The plasma energy and colour can be far off if the moments are false.", "The lowest plasmon is taken as the first energy at which ε₁ rises through zero with an ε₂ under 2, or under 5 if that zero is sharp. The strongest peak of energy loss can lie far higher. Over 8 eV ε₁ often grazes zero, so the plasmon can be many eV wide, and another zero could have counted. Its energy hasn't been tested against measurement.", "The remaining notes are on the crystal's structure and ground state.", "r²SCAN can give a metal moments that are too large, or that the real one lacks, and can choose the wrong order."], "values": {"unscreened_plasma_energy_of_free_electrons_eV": 5.24, "least_unscreened_plasma_energy_over_polarisations_eV": 5.17, "polarisation_of_plasmon_and_onset": "none, as they are those of the mean ε", "lowest_plasmon_eV": 12.22, "interband_onset_eV": null, "reflectance_percent": {"450 nm": 59, "550 nm": 66, "633 nm": 62, "650 nm": 60}, "permittivity_at_633_nm": {"ε1": -0.65, "ε2": 33}, "dip_in_reflectance": {"wavelength_nm": 700, "reflectance_percent": 57}, "interband_ε2": {"0.5 eV": 37, "0.75 eV": 43, "1 eV": 34, "1.25 eV": 29, "1.5 eV": 24, "2 eV": 32, "3 eV": 14, "5 eV": 7.1}, "plasmonic_quality_−ε1/ε2_at_633_nm": 0.02, "colour_CIELAB": {"L*": 84, "a*": -3, "b*": 5, "C*": 5}, "sunlight_absorbed_by_an_opaque_piece_percent": 36, "daylight_through_a_10_nm_film_percent": 16, "width_of_hyperbolic_range_eV": 0.0, "absorption_of_a_small_sphere_in_water_um2_per_um3": {"400 to 700 nm": 14, "700 to 1350 nm": 5.0}, "mean_interband_ε2_from_800_to_2500_nm": 34}, "structure": {"cell": {"a": 3.544, "c": 7.05}, "sites": [["Mn", "1a", 0, 0, 0], ["Ni", "1c", 0.5, 0.5, 0], ["Ni", "1d", 0.5, 0.5, 0.5], ["Ni", "4i", 0, 0.5, 0.2519], ["Al", "1b", 0, 0, 0.5]], "relaxed_in": "r²SCAN", "starting_structure": "a calculated one from the Materials Project"}, "ground_state": {"method": "r²SCAN", "program": "dft", "energy_above_hull_meV_per_atom": 8, "magnetic_order": "ferromagnetic"}, "notes_on_the_results": {"notes": ["The free electrons' plasma energy is 5.24 eV (5.3 across c and 5.2 along c). The mean ε₁ first rises through zero at 1.56 eV, but with an ε₂ of 25 that is too damped to count as a plasmon. The lowest zero that is sharp, or has little loss, is the plasmon at 12.22 eV.", "Up to 8 eV, the mean ε₂ of the transitions between bands has a local peak of 32 at 2.0 eV. It is already over 1 at 0.3 eV, the lowest energy that is looked at, so no onset is given. A clear window, in which it stays under 1 just above the plasmon, is looked for only where the plasmon lies under 5 eV.", "The absorption of a small sphere of it in water has no strong, clear peak between 0.5 and 5 eV, but rises to 62 μm² per μm³ by 5 eV. The sphere's plasmon needs ε₁ near −3.5 and a small ε₂.", "From 1.52 eV to 1.59 eV, ε₁ is negative for one polarisation and positive for another. But to count as hyperbolic it has to be larger in size than ε₂ in both, and no such range is 0.05 eV wide. Within that stretch it comes nearest at 1.57 eV, where ε is 0.50 + 26i across c and −0.68 + 24i along c."]}, "run_times": {"this_property": ["r²SCAN single point with independent-particle optics (8 atoms, 968 k-points, 484-point k-mesh for the optics, 133 bands, k·p interpolation between the k-points, spin-polarised): 4.2 min on 4 vCPUs (Intel Xeon)."]}}